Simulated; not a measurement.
{"formula": "Nd3GaO6", "space_group": "Cmc2_1", "property": "electronic permittivity and Born charges", "method": {"name": "HSE06 perturbation theory, with the ions held, on the structure from r²SCAN", "program": "our DFT code", "known_error": "In our tests of HSE06 on 19 crystals without moments, the electronic permittivity was typically 2% from the measured one, and at worst 35% too low, but no tested crystal had 4f in the core."}, "notes": ["The indices and the reflectance, at normal incidence, hold well below the gap and above the vibrations, and the polarisability is by Clausius and Mossotti's relation. A single permittivity is a mean over directions, and the single index and the reflectance follow from the mean electronic permittivity. The principal indices are listed lowest first, and the birefringence is their spread.", "Tensors have x along a and y in the plane of a and b, and a Born tensor is that of the atom at its site's listed position, with a row for each direction of the field. An element's sites are numbered in the structure's order.", "The structure's stability wasn't tested in HSE06.", "The remaining notes are on the crystal's structure and ground state.", "Nd is calculated as trivalent, with its 4f electrons held in the core, so their moment and levels are left out. Its PAW file is pslibrary's, regenerated with an added f projector that was set by agreement with VASP.", "The gap in r²SCAN is usually too narrow, but the 4f levels that are left out, above all Pr's and Tb's, can really lie inside a wide gap, and make the real one narrower still."], "caution": "Some of these results are doubtful; see the notes after them.", "structure": {"cell": {"a": 9.224, "b": 11.56, "c": 5.605}, "sites": [["Nd", "4a", 0, 0.1041, 0], ["Nd", "8b", 0.1927, 0.3938, 0.0438], ["Ga", "4a", 0, 0.3081, 0.5778], ["O", "4a", 0, 0.285, 0.2524], ["O", "4a", 0, 0.4577, 0.7074], ["O", "8b", 0.1537, 0.2398, 0.7441], ["O", "8b", 0.1594, 0.0131, 0.2738]], "relaxed_in": "r²SCAN", "starting_structure": "a measured one from the Crystallography Open Database"}, "values": {"electronic_permittivity": 3.78, "refractive_index": 1.94, "principal_refractive_indices": [1.933, 1.939, 1.962], "birefringence": 0.029, "reflectance_below_the_gap": 0.103, "electronic_polarisability_Å3_per_formula_unit": 17.2, "electronic_permittivity_tensor": [[3.76, 0, 0], [0, 3.74, 0], [0, 0, 3.85]], "born_charges_e": [{"site": "Nd1", "mean": 3.82, "tensor": [[3.73, 0, 0], [0, 3.77, -0.18], [0, -0.12, 3.96]]}, {"site": "Nd2", "mean": 3.91, "tensor": [[4.01, 0.35, 0.21], [0.26, 3.88, -0.03], [0.14, -0.06, 3.85]]}, {"site": "Ga", "mean": 2.67, "tensor": [[2.44, 0, 0], [0, 2.59, -0.1], [0, 0.01, 2.99]]}, {"site": "O1", "mean": -2.35, "tensor": [[-2.06, 0, 0], [0, -2.2, 0.01], [0, -0.05, -2.78]]}, {"site": "O2", "mean": -2.25, "tensor": [[-2.25, 0, 0], [0, -2.5, 0.16], [0, 0.21, -2.02]]}, {"site": "O3", "mean": -2.32, "tensor": [[-2.29, 0.28, 0.05], [0.34, -2.5, -0.25], [0.17, -0.26, -2.17]]}, {"site": "O4", "mean": -2.54, "tensor": [[-2.65, -0.08, -0.19], [-0.05, -2.22, -0.15], [-0.12, -0.12, -2.76]]}]}, "ground_state": {"method": "r²SCAN", "program": "our DFT code", "energy_above_hull_meV_per_atom": 0, "magnetic_order_without_4f_moments": "none"}, "notes_on_the_results": {"notes": ["The field's k-mesh was a little too coarse. So HSE06's response is corrected by two thirds of the change that r²SCAN shows from that mesh to a converged one, since HSE06's electronic permittivity changed by about that share in our tests. Uncorrected, the mean electronic permittivity is 3.73."]}, "run_times": {"this_property": ["Our DFT code, HSE06 single point (20 atoms, 8 k-points): 44 s on 16 vCPUs (AMD EPYC).", "Our DFT code, HSE06 DFPT permittivity and Born charges with their ground state (20 atoms, 8 k-points): 6.7 min on 16 vCPUs (Intel Xeon).", "Our DFT code, r²SCAN DFPT permittivity and Born charges with their ground state, 2 runs (20 atoms): 2.4 min (8 k-points) and 4.3 min (36 k-points, 96-point k-mesh for the field's response in a reduced basis) on 4 vCPUs (AMD EPYC).", "Together these used 2.4 vCPU-hours."]}}